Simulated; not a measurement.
{"formula": "Ho3Ni6Al2", "space_group": "Im-3m", "property": "orbital make-up of the electronic states", "method": {"name": "r²SCAN, with Löwdin's projections of the states", "program": "our DFT code", "known_error": "In our tests on 61 crystals, our DFT code and VASP agreed within 0.05 eV on a centre and 1 point on a share nine times in ten, but another choice of orbitals often changes a share by 10 to 60% of itself, and typically moves a centre by 0.1 eV, or by 0.3 for an early metal's d and 0.7 for a metal's p."}, "notes": ["Our DFT code projects the states on free atoms' orbitals, made orthogonal by Löwdin's method, and our own script averages over energy, so counts and shares are approximate.", "A shell's centre is the mean energy of the middle 80% of its filled states, over all its element's atoms, and its marks are the means around their 10% and 90% points. Its count includes its share of the bonds, so a formally empty shell has one too.", "Energies are from the Fermi level, and states are counted down to −12 eV, or −17 for Ho 5d and Al 3p. A shell may have gaps between its marks, so its centre is a mean and needn't be a level. Weight in a distant band can pull a mark far out, and the centre too.", "Densities of states are of both spins, and are converged to about 5%, except beside narrow peaks and in dips. Those at the Fermi level are averaged over about 0.1 eV, so beside a steep edge they take in its tail.", "The rest of the states lies in shells that aren't named, such as most elements' outer s, or in no orbital, as between the atoms. Most metals' empty p shells aren't projected on, so their neighbours' counts and shares take in part of that weight.", "The d shell of Ho is wide enough to take in part of the neighbours' states, so its weight in the filled states and at the Fermi level can be too high.", "The remaining notes are on the crystal's structure and ground state.", "Ho is calculated as trivalent, with its 4f electrons held in the core, so their moment and levels are left out. Its PAW file is pslibrary's, regenerated with an added f projector that was set by agreement with VASP."], "values": {"filled_shells": {"Ho 5d": {"electrons_per_atom": 2.3, "centre_eV": -2.49, "lower_mark_eV": -5.3, "upper_mark_eV": -0.4}, "Ni 3d": {"electrons_per_atom": 8.9, "centre_eV": -2.07, "lower_mark_eV": -3.4, "upper_mark_eV": -1.0}, "Al 3p": {"electrons_per_atom": 2.4, "centre_eV": -3.23, "lower_mark_eV": -5.5, "upper_mark_eV": -0.7}}, "states_at_the_fermi_level_per_eV_per_atom": 0.53, "mean_states_per_eV_per_atom_in_ranges_from_the_fermi_level": {"−1.5 to 0 eV": 1.25, "−0.3 to 0 eV": 0.57, "0 to 0.3 eV": 0.49, "0 to 1.5 eV": 0.57}, "shares_at_the_fermi_level_percent": {"Ni 3d": 35, "Ho 5d": 32, "Al 3p": 18, "the rest": 16}, "states_at_the_fermi_level_per_eV_per_atom_of_its_element": {"Ho 5d": 0.63, "Ni 3d": 0.34, "Al 3p": 0.51}}, "structure": {"cell": {"a": 8.823}, "sites": [["Ho", "12e", 0.2943, 0, 0], ["Ni", "24h", 0, 0.3342, 0.3342], ["Al", "8c", 0.25, 0.25, 0.25]], "relaxed_in": "r²SCAN", "starting_structure": "a measured one from the Crystallography Open Database"}, "ground_state": {"method": "r²SCAN", "program": "our DFT code", "energy_above_hull_meV_per_atom": 0, "magnetic_order_without_4f_moments": "none"}, "notes_on_the_results": {"notes": ["Within 1.5 eV of the Fermi level the density of states, per eV and atom and averaged over about 0.1 eV, is highest (2.83) at −1.30 eV. Within 1.5 eV of the Fermi level it is lowest (0.21) at +1.10 eV."]}, "run_times": {"this_property": ["Our DFT code, r²SCAN single point with density of states (22 atoms, 6×6×6 k-mesh, 11×11×11 k-mesh for the density of states): 35 s on 16 vCPUs (AMD EPYC)."]}}